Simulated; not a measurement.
{"material": "amorphous Ta₇₅Zn₁₉Ti₆ oxide", "family": "optical oxide films and glasses", "design": {"base": "Ta", "second": "Zn", "second_percent": 19, "third": "Ti", "third_percent": 6, "fourth": null, "fourth_percent": 0}, "nominal_atomic_percent": {"O": 68.6, "Ta": 23.55, "Ti": 1.88, "Zn": 5.97}, "method": "One cell of this glass, which learned potentials quenched from the melt and DFT then relaxed. One cell's values scatter about the glass's. Springs kept the hot anions from pairing. So fast a quench leaves more disorder than a real glass has, and the composition may really crystallise or unmix. VASP then calculated the cells in r²SCAN+rVV10 at one k-point, without spin. A cell counts as relaxed if no force is over 0.15 eV/Å. A learned potential proposes how the ions follow a strain or a field, and directions in which it slides are pinned. That can leave one cell's modulus a fifth too high. The moduli are Voigt's averages, an upper bound. Neighbours are counted within 1.32 times the cation's usual distance to its three nearest anions, and their means are over the cations. The mean bond length averages each kind of bond's median. The formation energy is from the elements' crystals and molecules, whose runs had their own cutoff and k-meshes, with no correction. The electrons' responses are plain r²SCAN's. The spectrum is of independent electrons on a finer mesh, with the empty bands raised by HSE06's shift. Tauc's line is fitted where α is 30,000 to 200,000 per cm, and no gap is given where it ends well below the cells' lowest transitions. The index is at 633 nm, from ε∞ in a finite field, with that spectrum's dispersion.", "check_against_measurements": {"summary": "Against measurements on dense films and bulk glasses of oxides and oxynitrides, this method's mean error, and its root-mean-square error in a change, were: density 1% low and 5% (45 cases); Young's modulus 18% low and 21% (29 cases); index 1% high and 3% (34 cases); dielectric constant κ 3% low and 37% (76 cases); Tauc gap 13% low and 23% (31 cases, and 1 with no value). Over amorphous materials of all sorts, they were 1% high and 2% for 50 bond lengths, and 1% high and 13% for 53 coordination numbers. No formation energy or thermal conductivity was compared.", "properties": {"density": {"bar": "met", "least_change_taken_as_resolved": "12%"}, "Young's modulus": {"bar": "missed, with an error in a change of 21% (23% among films), against a bar of 11% and 64% for predicting no change", "least_change_taken_as_resolved": "26%"}, "refractive index": {"bar": "missed, with an error in a change of 4.1% among films, against a bar of 3.5% and 19% for predicting no change", "least_change_taken_as_resolved": "7%"}, "dielectric constant κ": {"bar": "missed, with an error in a change of 37% (45% among films), against a bar of 15% and 90% for predicting no change", "least_change_taken_as_resolved": "57%"}, "Tauc gap": {"bar": "missed, with an error in a change of 23%, against a bar of 9% and 39% for predicting no change", "least_change_taken_as_resolved": "26%"}, "mean bond length": {"bar": "missed, with an error in a change of 2.7% among films, against a bar of 2% and 22% for predicting no change", "least_change_taken_as_resolved": "4%"}, "mean coordination number": {"bar": "missed, with an error in a change of 13% (15% among films), against a bar of 10% and 69% for predicting no change", "least_change_taken_as_resolved": "17%"}}}, "atoms_in_the_cell": {"O": 70, "Ta": 24, "Ti": 2, "Zn": 6}, "density_g_per_cm3": 7.184, "youngs_modulus_gpa": 110.885, "mean_coordination": 5.5, "mean_bond_length_angstrom": 1.965, "formation_energy_ev_per_atom": -2.887, "static_dielectric_constant": 19.205, "refractive_index": 2.107, "tauc_gap_ev": 4.488, "bulk_modulus_gpa": 90.097, "shear_modulus_gpa": 42.817, "electronic_dielectric_constant": 4.261, "hse06_gap_between_levels_at_gamma_ev": 4.555, "failures": [], "structure_from_the_learned_potential": {"cubic_cell_side_angstrom": 11.159, "positions_angstrom": {"O": [[9.187, 4.248, 11.073], [0.251, 2.939, 1.574], [8.059, 4.951, 4.543], [10.863, 6.937, 6.861], [8.328, 9.069, 8.863], [8.775, 1.087, 7.296], [2.741, 2.439, 7.05], [2.682, 6.253, 10.885], [5.336, 9.176, 9.754], [6.597, 4.77, 7.185], [6.854, 0.276, 9.322], [4.047, 0.299, 10.228], [1.325, 6.784, 4.676], [5.086, 1.911, 8.114], [6.273, 3.86, 3.307], [1.7, 6.695, 8.538], [10.802, 8.314, 9.184], [6.052, 6.107, 5.189], [1.058, 5.257, 2.081], [7.888, 9.369, 2.492], [6.378, 10.836, 6.994], [3.671, 2.7, 2.877], [1.775, 8.65, 6.598], [4.021, 7.133, 3.726], [4.104, 4.959, 1.437], [6.823, 4.515, 0.957], [4.574, 3.775, 5.325], [10.519, 11.037, 9.162], [6.295, 1.776, 1.375], [5.735, 10.476, 0.901], [4.159, 9.386, 5.455], [3.068, 4.25, 9.036], [0.195, 9.574, 0.317], [8.026, 5.882, 9.255], [6.217, 0.148, 3.638], [8.921, 8.188, 0.264], [10.608, 8.441, 2.491], [2.768, 10.172, 1.419], [3.212, 10.783, 7.549], [1.147, 4.653, 6.847], [6.855, 2.352, 6.053], [5.876, 8.039, 7.434], [8.324, 7.168, 6.699], [10.452, 2.115, 4.621], [10.817, 4.975, 4.299], [9.036, 3.308, 2.49], [7.45, 6.733, 2.766], [4.523, 7.958, 0.956], [10.005, 9.821, 6.703], [0.257, 0.268, 2.429], [2.588, 8.901, 10.243], [8.631, 10.888, 0.295], [5.571, 5.48, 9.889], [9.556, 7.289, 4.209], [1.632, 9.8, 4.024], [0.9, 0.172, 6.294], [3.442, 0.677, 4.998], [3.578, 6.568, 6.456], [6.595, 8.512, 4.843], [4.548, 3.06, 11.076], [9.688, 5.852, 1.98], [7.417, 2.993, 9.183], [1.857, 1.789, 9.332], [1.641, 3.175, 4.541], [8.748, 0.827, 2.69], [9.47, 4.064, 6.602], [0.059, 6.448, 11.105], [1.651, 7.727, 2.184], [0.496, 4.067, 10.025], [0.054, 2.366, 7.461]], "Ta": [[2.347, 10.251, 5.7], [1.402, 3.439, 8.503], [1.348, 7.525, 10.125], [1.125, 9.676, 2.136], [6.995, 1.611, 7.905], [0.186, 6.662, 3.192], [4.742, 7.549, 5.28], [10.317, 1.766, 2.79], [5.128, 3.266, 1.83], [6.443, 4.072, 5.453], [3.973, 4.868, 10.582], [7.785, 7.042, 4.778], [3.477, 1.047, 8.624], [1.667, 6.767, 6.582], [6.515, 9.539, 8.41], [10.888, 4.704, 0.558], [3.211, 2.487, 5.25], [10.538, 0.517, 7.452], [9.701, 9.745, 10.565], [9.755, 8.237, 7.564], [10.955, 3.742, 5.617], [4.171, 9.516, 0.171], [7.969, 4.779, 2.515], [7.141, 11.08, 2.11]], "Ti": [[8.842, 7.927, 2.032], [7.531, 4.499, 10.269]], "Zn": [[5.814, 10.452, 5.21], [5.796, 1.0, 10.81], [8.554, 5.281, 7.558], [6.07, 6.333, 8.224], [1.895, 3.574, 2.606], [3.379, 6.787, 1.955]]}}, "structure_relaxed_by_dft": {"cubic_cell_side_angstrom": 11.121, "positions_angstrom": {"O": [[9.096, 4.338, 10.919], [0.468, 2.825, 1.463], [8.071, 4.958, 4.478], [10.759, 6.833, 6.864], [8.309, 9.063, 8.827], [8.727, 1.048, 7.279], [2.719, 2.431, 7.043], [2.672, 6.253, 10.918], [5.363, 9.112, 9.748], [6.594, 4.777, 7.139], [6.844, 0.264, 9.29], [4.022, 0.268, 10.195], [1.29, 6.807, 4.728], [5.053, 1.917, 8.114], [6.375, 3.761, 3.285], [1.613, 6.694, 8.6], [10.733, 8.247, 9.15], [6.035, 6.079, 5.112], [0.99, 5.184, 2.163], [7.937, 9.403, 2.541], [6.3, 10.823, 6.96], [3.74, 2.641, 2.946], [1.712, 8.618, 6.616], [3.925, 7.042, 3.761], [4.031, 4.874, 1.477], [6.789, 4.52, 0.974], [4.598, 3.763, 5.314], [10.522, 10.975, 9.127], [6.297, 1.777, 1.313], [5.76, 10.439, 0.906], [4.114, 9.321, 5.434], [3.003, 4.225, 9.039], [0.281, 9.34, 0.225], [7.953, 5.949, 9.175], [6.221, 0.191, 3.625], [8.878, 8.152, 0.247], [10.59, 8.458, 2.493], [2.786, 10.141, 1.428], [3.18, 10.719, 7.54], [1.113, 4.633, 6.851], [6.838, 2.311, 6.018], [5.815, 8.031, 7.368], [8.243, 7.168, 6.658], [10.42, 2.131, 4.513], [10.752, 4.998, 4.342], [9.376, 3.565, 2.193], [7.416, 6.723, 2.709], [4.57, 7.915, 1.027], [9.971, 9.775, 6.647], [0.168, 0.2, 2.338], [2.662, 8.806, 10.233], [8.699, 10.841, 0.318], [5.521, 5.492, 9.862], [9.508, 7.322, 4.194], [1.637, 9.762, 4.003], [0.882, 0.197, 6.231], [3.454, 0.656, 5.02], [3.535, 6.507, 6.502], [6.523, 8.504, 4.794], [4.546, 3.052, 11.043], [9.646, 5.955, 1.975], [7.374, 3.014, 9.132], [1.801, 1.743, 9.318], [1.653, 3.194, 4.537], [8.652, 1.098, 2.568], [9.363, 3.994, 6.534], [0.072, 6.313, 11.117], [1.639, 7.671, 2.149], [0.41, 3.982, 10.041], [0.021, 2.357, 7.422]], "Ta": [[2.328, 10.198, 5.715], [1.329, 3.408, 8.526], [1.27, 7.537, 10.233], [1.144, 9.629, 2.144], [6.951, 1.613, 7.874], [0.19, 6.659, 3.235], [4.682, 7.481, 5.302], [10.339, 1.803, 2.673], [5.149, 3.233, 1.836], [6.47, 4.044, 5.429], [3.927, 4.859, 10.558], [7.731, 7.066, 4.754], [3.433, 1.041, 8.6], [1.624, 6.715, 6.674], [6.482, 9.521, 8.371], [10.768, 4.585, 0.683], [3.221, 2.48, 5.238], [10.491, 0.489, 7.409], [9.696, 9.675, 10.49], [9.7, 8.198, 7.531], [10.91, 3.708, 5.6], [4.184, 9.45, 0.193], [7.965, 4.833, 2.495], [7.147, 11.076, 2.096]], "Ti": [[8.846, 7.938, 2.017], [7.458, 4.54, 10.198]], "Zn": [[5.727, 10.44, 5.169], [5.754, 1.008, 10.74], [8.578, 5.277, 7.536], [6.079, 6.351, 8.208], [2.008, 3.561, 2.567], [3.373, 6.732, 1.953]]}}, "run_times": ["melt and quench on the learned potential PET-MAD-S 1.6 (with VASP's single points, to correct its pressure), 6 runs (102 atoms): 6,318 to 8,492 s each on 4 vCPUs (AMD EPYC).", "r²SCAN+rVV10 relaxation in VASP, 6 runs (102 atoms): 814 to 3,129 s each on 16 vCPUs (AMD EPYC, Intel Xeon).", "r²SCAN response to a field in VASP, 4 runs (102 atoms): 1,571 to 3,967 s each on 16 vCPUs (AMD EPYC).", "r²SCAN response to a field in VASP (again, by damped steps, as the Born charges had missed their sum rule) (102 atoms): 3,952 s on 16 vCPUs (AMD EPYC).", "r²SCAN+rVV10 force constants in VASP, 4 runs (102 atoms): 862 to 1,753 s each on 16 vCPUs (AMD EPYC, Intel Xeon).", "r²SCAN+rVV10 elastic constants in VASP, 6 runs (102 atoms): 1,440 to 3,256 s each on 16 vCPUs (AMD EPYC, Intel Xeon).", "HSE06 levels in VASP, 4 runs (102 atoms): 221 to 235 s each on 16 vCPUs (AMD EPYC, Intel Xeon).", "r²SCAN optical spectrum in VASP, 4 runs (102 atoms): 568 to 1,277 s each on 16 vCPUs (AMD EPYC, Intel Xeon)."]}